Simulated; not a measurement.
{"formula": "V4Ir2CN", "space_group": "P-3m1", "property": "Bader charges", "method": {"name": "r²SCAN, with Bader's analysis of the density", "program": "our DFT code", "known_error": "In our tests on over 100 crystals, our DFT code's and VASP's mean charges of an element differed by 0.01 e in the median, and by about 0.3 e at most, in perchlorates, where our DFT code's match a calculation with all the electrons."}, "notes": ["A Bader charge is not an oxidation state: in a salt it's usually smaller, and in an alloy it also counts how the atoms share the space.", "Our own script averages the atoms' charges, and gives any maximum of the density on a bond between two like atoms of a non-metal or metalloid to those atoms.", "Electrons between the atoms, as in an electride, count as an atom's unless the density has a maximum there.", "The values leave out spin–orbit coupling."], "structure": {"cell": {"a": 2.839, "c": 12.948}, "sites": [["V", "2d", "1/3", "2/3", 0.0877], ["V", "2d", "1/3", "2/3", 0.415], ["Ir", "2d", "1/3", "2/3", 0.7484], ["C", "1a", 0, 0, 0], ["N", "1b", 0, 0, 0.5]], "relaxed_in": "r²SCAN", "starting_structure": "a calculated one, made by putting other elements into a structure from the Materials Project or the Crystallography Open Database and relaxing it with the learned potential PET-OMat"}, "values": {"mean_charges_e": {"V": 1.37, "Ir": -1.02, "C": -1.74, "N": -1.72}, "mean_basin_volumes_Å3": {"V": 8.4, "Ir": 18.9, "C": 9.9, "N": 9.2}}, "ground_state": {"method": "r²SCAN", "program": "our DFT code", "energy_above_hull_meV_per_atom": 25, "magnetic_order": "none"}, "run_times": {"this_property": ["Our DFT code, r²SCAN single point with Bader charges (8 atoms, 972 k-points): 19 s on 4 vCPUs (AMD EPYC)."]}}